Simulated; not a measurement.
{"formula": "Sc2OsPt", "space_group": "Fm-3m", "property": "relaxed structure and formation energy", "method": {"name": "r²SCAN", "program": "our DFT code", "known_error": "On alloys and other crystals with few anions or none in our tests, it missed measured formation enthalpies by 0.05 eV per atom and volumes by 1.5% on average. Its competing phases and elements may have used any of our builds. Put on one zero, their energies agreed within 0.13 meV per atom in nine of ten, but about one magnetic run in fifty ended in another state."}, "notes": ["A learned potential took the relaxation's first steps, and DFT finished it. No distortion of lower symmetry was looked for, except any that an order of spins or orbitals brings, so the crystal may be unstable against one.", "The values with spin–orbit coupling rest on a further run, with no atom moved. All the others leave it out. In our tests on six compounds, our DFT code and VASP differed by 0.01 eV per atom on average in the coupling's effect on the formation energy.", "The hull is built from a list of measured and predicted phases of these elements, in the same method. Most of those were relaxed by a learned potential and then loosely by DFT, which in a few left the potential's cell as it was.", "In our tests the cohesive energies of 22 transition metals missed by 0.4 eV per atom on average, and a compound carries its elements' errors in proportion.", "The states at the Fermi level are averaged over about 0.1 eV.", "The formation energy is relative to hcp Sc (ferromagnetic in r²SCAN, unlike the real metal; the moments lower that metal by about 40 meV per Sc atom), hcp Os and fcc Pt.", "The relaxed crystal is itself among the listed phases, one from the Materials Project."], "values": {"formation_energy_eV_per_atom": -0.913, "energy_above_hull_meV_per_atom": 44, "cohesive_energy_eV_per_atom": 6.38, "band_gap_eV": 0.0, "states_at_fermi_level_per_eV_per_atom": 0.21, "unenhanced_sommerfeld_coefficient_mJ_per_K2_per_mol_of_atoms": 0.5, "density_g_per_cm3": 11.7, "volume_Å3_per_atom": 16.87, "magnetic_order": "none", "formation_energy_with_spin_orbit_eV_per_atom": -0.892, "band_gap_with_spin_orbit_eV": 0.0, "states_at_fermi_level_with_spin_orbit_per_eV_per_atom": 0.2, "dimensions_of_bonding": 3, "is_polar": false, "nearest_neighbours_Å": {"Sc–Os": 2.8, "Sc–Pt": 2.8}, "neighbours": {"Sc": "4 Pt at 2.80 Å, 4 Os at 2.80 Å and 6 Sc at 3.23 Å", "Os": "8 Sc at 2.80 Å and 6 Pt at 3.23 Å", "Pt": "8 Sc at 2.80 Å and 6 Os at 3.23 Å"}, "lowest_mixture_of_other_formulas": [{"formula": "Sc3OsPt2", "space_group": "Cmmm", "share_of_atoms": 0.75, "formation_energy_eV_per_atom": -1.069, "structure_is_by_analogy": true}, {"formula": "ScOs2", "space_group": "P6_3/mmc", "share_of_atoms": 0.125, "formation_energy_eV_per_atom": -0.421, "structure_is_from": "the Materials Project"}, {"formula": "Sc2Os", "space_group": "I4/mmm", "share_of_atoms": 0.125, "formation_energy_eV_per_atom": -0.437, "structure_is_from": "OQMD"}], "energy_above_that_mixture_meV_per_atom": -4}, "structure": {"cell": {"a": 6.462}, "sites": [["Sc", "8c", 0.25, 0.25, 0.25], ["Os", "4a", 0, 0, 0], ["Pt", "4b", 0.5, 0.5, 0.5]], "relaxed_in": "r²SCAN", "before_relaxation": {"source": "a calculated one from the Materials Project", "space_group": "Fm-3m", "cell": {"a": 6.474}, "sites": [["Sc", "8c", 0.25, 0.25, 0.25], ["Os", "4a", 0, 0, 0], ["Pt", "4b", 0.5, 0.5, 0.5]]}}, "notes_on_the_results": {"notes": ["The crystal lies 44 meV per atom above another structure of this formula, one from Alexandria in space group P4/mmm. That structure has a formation energy of −0.957 eV per atom and 16.9 Å³ per atom, and is listed with 4 atoms in its primitive cell. On its own mesh of k-points, that structure's gap is zero in r²SCAN.", "No lower state came from starting with parallel spins.", "It has no gap, as the valence and conduction bands overlap, by at least 0.59 eV.", "With spin–orbit coupling it has no gap, as the valence and conduction bands overlap by at least 0.37 eV. Without it there is none, as they overlap by at least 0.59 eV. The two overlaps come from different k-points, so a change in them needn't all be the coupling's."]}, "run_times": {"relaxation_and_ground_state": ["The learned potential PET-MAD, first guess at the structure, which DFT may not use (4 atoms): 13 s on 4 vCPUs (AMD EPYC).", "Our DFT code, r²SCAN single point, 4 runs (4 atoms): from 4 s (5×5×5 k-mesh, spin-polarised) to 6 s (8×8×8 k-mesh, spin-polarised, light settings) on 4 vCPUs, summing to 22 s.", "Our DFT code, r²SCAN relaxation, 2 runs (4 atoms): 6 s (8×8×8 k-mesh, 2 steps) and 12 s (15×15×15 k-mesh, 4 steps) on 4 vCPUs (Intel Xeon).", "Our DFT code, r²SCAN single point with band energies, 4 runs (4 atoms, 9×9×9 k-mesh): from 3 s (bands at 132 k-points) to 7 s (bands at 333 k-points) on 4 vCPUs, summing to 22 s.", "Our DFT code, r²SCAN single point with density of states (4 atoms, 13×13×13 k-mesh): 10 s on 4 vCPUs (Intel Xeon 6975P-C).", "Our DFT code, r²SCAN+SOC single point with density of states (4 atoms, 13×13×13 k-mesh): 21 s on 4 vCPUs (Intel Xeon 6975P-C).", "Our DFT code, r²SCAN+SOC single point with band energies (4 atoms, 13×13×13 k-mesh, bands at 9 k-points): 53 s on 4 vCPUs (AMD EPYC 7R43).", "Together these used 11 vCPU-minutes."]}}